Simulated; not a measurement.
{"formula": "Y3RhPd2", "space_group": "Cmmm", "property": "electric field gradients and quadrupole couplings", "method": {"name": "r²SCAN", "program": "dft", "known_error": "In our tests on 74 crystals, 83 quadrupole couplings of various elements lay typically 10% from the measured ones, and within 25% four times in five, though small ones can be far off."}, "caution": "Some of these results are doubtful; see the notes after them.", "values": {"sites": null}, "structure": {"cell": {"a": 4.906, "b": 14.702, "c": 6.96}, "sites": [["Y", "4k", 0, 0, 0.2461], ["Y", "8n", 0, 0.3314, 0.2442], ["Rh", "4i", 0, 0.1665, 0], ["Pd", "2b", 0.5, 0, 0], ["Pd", "2c", 0.5, 0, 0.5], ["Pd", "4j", 0, 0.1659, 0.5]], "relaxed_in": "r²SCAN", "starting_structure": "a calculated one from the Alexandria database"}, "ground_state": {"method": "r²SCAN", "program": "dft", "energy_above_hull_meV_per_atom": 21, "magnetic_order": "none"}, "notes_on_the_results": {"notes": ["The gradients are for atoms at rest. Vzz is the tensor's principal value of largest size, in 10²¹ V/m², and η its asymmetry. C_Q is the size of eQVzz/h, for ¹⁰⁵Pd, which has spin 5/2 and Q = +660 mb (Stone, IAEA, INDC(NDS)-0833, 2021). A site's number counts its element's sites in the structure's order. None is given as a value, since a gradient at Pd didn't settle.", "At Pd1, Vzz = +1.52 along c and η = 0.36, so ¹⁰⁵Pd has C_Q = 24.3 MHz and its highest NQR line at 7.11 MHz. A coarser mesh of k-points changes it by 7%.", "The gradient at Pd2 didn't settle, since its Vzz of about +0.54 changes by 0.27 on a coarser mesh of k-points.", "At Pd3, Vzz = −1.15 along c and η = 0.63, so ¹⁰⁵Pd has C_Q = 18.3 MHz and its highest NQR line at 5.15 MHz. A coarser mesh of k-points changes it by 7%.", "By Löwdin's projections, Pd1's d orbitals hold 9.32 electrons, and dxy + dx²−y² − (dxz + dyz)/2 − dz² is 0.00, with z along the axis of Vzz; Pd3's d orbitals hold 9.33 electrons, and dxy + dx²−y² − (dxz + dyz)/2 − dz² is 0.00, with z along the axis of Vzz. These counts move charge from anions to cations, so they compare only between sites with like neighbours, and to about 0.03 electron. A positive imbalance makes Vzz more positive, but uneven p orbitals, which aren't counted, often outweigh it.", "Vzz at other sites: Y1 +0.75 (with η = 0.91, so of unsure sign), Y2 +0.53, Rh −0.34. Vzz at Rh is unsure, since it changes much with the k-points.", "At another element's site that isn't called unsure, a coarser mesh of k-points may change the gradient by up to a quarter, or by 0.04 × 10²¹ V/m² where it is small."]}, "run_times": {"this_property": ["r²SCAN single point with electric field gradients, 2 runs (12 atoms): 12 s (360 k-points) and 18 s (756 k-points) on 16 vCPUs (AMD EPYC).", "r²SCAN single point (12 atoms, 360 k-points): 17 s on 16 vCPUs (AMD EPYC).", "Together these used 13 vCPU-minutes."]}}